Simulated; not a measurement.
{"formula": "CeBr8", "space_group": "C2/c", "property": "refractive index and optical absorption", "method": {"name": "r²SCAN+rVV10 by independent particles, moved to HSE06's gap, without excitons, local fields, phonons or spin–orbit coupling", "program": "dft", "known_error": "In our tests on 54 crystals with direct gaps over 1.2 eV, it missed the refractive index measured below the gap by 3% on average, while Abbe numbers were about a quarter too high, and absorption near the edge was often only half the measured."}, "notes": ["The onsets share the error of HSE06's gap. In our three tests on gaps that end in an empty f level, HSE06 without spin–orbit coupling lay 0 to 1.1 eV above the measured optical gap.", "The remaining notes are on the crystal's structure and ground state.", "r²SCAN leaves the 4f electron of trivalent Ce at the Fermi level, which can make an insulator a metal. A partly filled 4f shell has several states in r²SCAN, and a calculation can end in one that is up to 0.1 eV per atom above the lowest."], "caution": "Some of these results are doubtful; see the notes after them.", "values": {"refractive_index_at_long_wavelengths": 2.19, "electronic_permittivity": 4.8, "refractive_index_at_589_nm": 2.46, "refractive_index_at_589_nm_by_polarisation": {"at 9° from a": 2.08, "nearly perpendicular to the ab plane": 2.61, "along b": 2.66}, "birefringence_at_long_wavelengths": 0.436, "birefringence_at_589_nm": 0.581, "abbe_number": null, "onset_of_direct_absorption_at_1_per_μm_eV": 1.94, "onset_above_band_gap_eV": 0.36, "onset_of_direct_absorption_at_10_per_μm_eV": 2.7, "direct_absorption_at_589_nm_per_μm": 2.4, "efficiency_of_an_ideal_solar_cell_0.5_μm_thick_by_direct_absorption_percent": 22.5}, "structure": {"cell": {"a": 13.669, "b": 12.777, "c": 7.315, "beta": 91.47}, "sites": [["Ce", "4e", 0, 0.095, 0.25], ["Br", "8f", 0.1094, 0.0738, 0.9246], ["Br", "8f", 0.1273, 0.2318, 0.3895], ["Br", "8f", 0.1293, 0.3625, 0.8906], ["Br", "8f", 0.1292, 0.5004, 0.14]], "relaxed_in": "r²SCAN+rVV10", "starting_structure": "a guess, made by putting other elements into another crystal's structure, and relaxing or resizing it with learned potentials"}, "ground_state": {"method": "r²SCAN+rVV10", "program": "dft", "energy_above_hull_meV_per_atom": 46, "magnetic_order": "none"}, "notes_on_the_results": {"notes": ["Every transition is moved up by 1.06 eV, which makes the least direct gap 1.58 eV, as in HSE06. That is also its band gap.", "The transition across r²SCAN+rVV10's least direct gap, at Γ, is forbidden or nearly so: its Kane energy 2|p|²/m is under 0.01 eV. The first transition at that point whose mean Kane energy is 1 eV or more lies 2.87 eV higher.", "Direct absorption that is under 1 per μm, but can still matter in a thick piece, begins at the least direct gap of 1.58 eV.", "Some polarisation reaches 1 per μm at 1.76 eV, and at 2.05 eV all of them do, a spread of 0.29 eV. The first polarisation lies at 41° from c and the last at 38° from c, 79° apart. In between, the strongest absorption falls back to 1.3 per μm, at 1.90 eV.", "Up to 9 eV, the mean ε₂, smoothed by 0.1 eV, has peaks of 2.4 at 3.0 eV, 6.1 at 4.0 eV, 7.7 at 4.7 eV and 2.3 at 6.6 eV.", "Light of 589 nm lies above the direct gap, so the index there is the real part of a complex one, which we haven't tested and which can change fast with the wavelength. The mean index rises by 0.1494 from 656 to 486 nm, for an Abbe number of 9.8, which doesn't count, since the crystal absorbs at or near those wavelengths.", "Sunlight (AM1.5G) offers 26.0 mA/cm² above the band gap of 1.58 eV, of which a film 500 nm thick on a mirror, with no reflection at its front, absorbs 19.2. With only the radiative loss of a perfect absorber with that gap, a film's efficiency would be 22.5%. That is as uncertain as the absorption near the edge.", "The shift exceeds the gap that it corrects, so the strength of the absorption near the edge is uncertain. Local fields would lower the index and the absorption most for light polarised perpendicular to its chains. r²SCAN+rVV10 misplaces the f levels of Ce, so the transitions from or to them are unreliable.", "Spin–orbit coupling, which is left out, narrows the band gap by 0.09 eV, and may move the onsets by as much.", "The remaining notes are on the crystal's structure and ground state.", "The crystal's relaxation moved far from the starting structure.", "At its size, the gap in r²SCAN+rVV10 is typically 20 to 40% too narrow, by our tests, and can be under half the real one.", "Its Ce comes out tetravalent, with no moment, which is doubtful in a compound without N, O, F or Cl: in our tests Ce was trivalent in all 30 such compounds that had a gap and a measured structure, though most of their formulas ask for that. So the real crystal, if it exists, may have moments on Ce, and then a narrower gap or none, whatever the method's usual error."]}, "run_times": {"this_property": ["HSE06 single point with band energies (18 atoms, 24 k-points, bands at 3 k-points): 3.0 min on 32 vCPUs (Intel Xeon).", "r²SCAN+rVV10 single point with independent-particle optics (18 atoms, 54 k-points, 201 bands, k·p interpolation between the k-points): 84 s on 16 vCPUs (Intel Xeon).", "r²SCAN+rVV10 single point with independent-particle optics (18 atoms, 54 k-points, 1 k-point for the optics, 55 empty bands): 99 s on 16 vCPUs (Intel Xeon).", "Together these used 2.4 vCPU-hours."]}}